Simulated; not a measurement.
{"formula": "NbRuSb", "space_group": "F-43m", "property": "elastic stiffness", "method": {"name": "r²SCAN, from the stresses under strains of about 1% with the atoms relaxed, at 0 K", "program": "dft", "known_error": "In our tests of r²SCAN on semiconductors and insulators without moments, the bulk modulus was typically 6% from the measured one (167 crystals), and the shear modulus 4%, mostly too high (57)."}, "notes": ["The constants are the independent ones, in Voigt's notation.", "The first three moduli are a polycrystal's, as Hill's means of Reuss's and Voigt's bounds, and they give the sound speeds and the Debye temperature. The hydrostatic bulk modulus is a single crystal's, in the limit of zero pressure. The minimum conductivity is Cahill's estimate of what vibrations alone would carry in the same solid fully disordered, at high temperature, and isn't the crystal's.", "An elastically stable crystal can still have unstable vibrations.", "The values leave out spin–orbit coupling."], "caution": "The crystal's structure or ground state is in some doubt; see the notes after the results.", "structure": {"cell": {"a": 6.162}, "sites": [["Nb", "4a", 0, 0, 0], ["Ru", "4c", 0.25, 0.25, 0.25], ["Sb", "4b", 0.5, 0.5, 0.5]], "relaxed_in": "r²SCAN", "starting_structure": "a calculated one from the Materials Project"}, "values": {"bulk_modulus_GPa": 182, "shear_modulus_GPa": 73.2, "young_modulus_GPa": 194, "poisson_ratio": 0.32, "elastically_stable": true, "elastic_constants_GPa": {"C11": 282, "C12": 132, "C44": 72.0}, "density_g_per_cm3": 8.96, "hydrostatic_bulk_modulus_GPa": 182, "bulk_modulus_bounds_GPa": [182, 182], "shear_modulus_bounds_GPa": [73.2, 73.2], "universal_anisotropy_index": 0.0, "bulk_over_shear_modulus": 2.48, "young_moduli_along_x_y_z_GPa": [198, 198, 198], "linear_compressibilities_along_x_y_z_per_TPa": [1.83, 1.83, 1.83], "longitudinal_sound_speed_km_per_s": 5.58, "transverse_sound_speed_km_per_s": 2.86, "mean_sound_speed_km_per_s": 3.2, "debye_temperature_K": 354, "minimum_lattice_thermal_conductivity_W_per_m_K": 0.87}, "ground_state": {"method": "r²SCAN", "program": "dft", "energy_above_hull_meV_per_atom": 0, "magnetic_order": "none"}, "notes_on_the_results": {"notes": ["The remaining notes are on the crystal's structure and ground state.", "Without spin–orbit coupling, a narrow gap in r²SCAN of a compound of Sb, Te, Hg or Tl can be too wide as well as too narrow."]}, "run_times": {"this_property": ["r²SCAN relaxation in a fixed cell for the elastic constants, 2 runs (3 atoms, 1,024 k-points, 4 steps): 30 to 31 s each on 4 vCPUs (AMD EPYC)."]}}